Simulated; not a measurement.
{"formula": "Tl3CrSb2Te6", "space_group": "C2/m", "property": "relaxed structure and formation energy", "method": {"name": "r²SCAN+rVV10", "program": "our DFT code"}, "notes": ["A learned potential took the relaxation's first steps, and DFT finished it. No distortion of lower symmetry was looked for, except any that an order of spins or orbitals brings, so the crystal may be unstable against one.", "The values with spin–orbit coupling rest on a further run, with no atom moved and the spins started along c. All the others leave it out. In our tests on six compounds, our DFT code and VASP differed by 0.01 eV per atom on average in the coupling's effect on the formation energy.", "The hull is built from a list of measured and predicted phases of these elements, in the same method. Most of those were relaxed by a learned potential and then loosely by DFT, which in a few left the potential's cell as it was.", "In our tests the cohesive energies of 22 transition metals missed by 0.4 eV per atom on average, and a compound carries its elements' errors in proportion.", "Without spin–orbit coupling, which lowers free atoms of Tl, Pb, Bi and Po, the cohesive energy is too high.", "A label such as Tl1 counts that element's sites, in the structure's order.", "Our list of phases has no other structure of this formula, so none was compared.", "r²SCAN+rVV10 can give a metal moments that are too large, or that the real one lacks, and can choose the wrong order."], "caution": "Some of these results are doubtful; see the notes after them.", "structure": {"cell": {"a": 7.451, "b": 12.903, "c": 8.266, "beta": 107.43}, "sites": [["Tl", "2a", 0, 0, 0], ["Tl", "4g", 0, 0.3234, 0], ["Cr", "2d", 0, 0.5, 0.5], ["Sb", "4h", 0, 0.1657, 0.5], ["Te", "4i", 0.2641, 0, 0.7113], ["Te", "8j", 0.2208, 0.3467, 0.7052]], "relaxed_in": "r²SCAN+rVV10", "before_relaxation": {"source": "a calculated one from the Alexandria database", "space_group": "C2/m", "cell": {"a": 7.525, "b": 13.043, "c": 8.374, "beta": 107.42}, "sites": [["Tl", "2a", 0, 0, 0], ["Tl", "4g", 0, 0.3239, 0], ["Cr", "2d", 0, 0.5, 0.5], ["Sb", "4h", 0, 0.1658, 0.5], ["Te", "4i", 0.2657, 0, 0.7063], ["Te", "8j", 0.2182, 0.3482, 0.7017]]}}, "values": {"formation_energy_eV_per_atom": -0.292, "energy_above_hull_meV_per_atom": 14, "cohesive_energy_eV_per_atom": 2.91, "band_gap_eV": 0.0, "states_at_fermi_level_per_eV_per_atom": 0.03, "unenhanced_sommerfeld_coefficient_mJ_per_K2_per_mol_of_atoms": 0.07, "density_g_per_cm3": 7.33, "volume_Å3_per_atom": 31.59, "magnetic_order": "ferromagnetic", "kind_of_order_is_decided_in_this_method": false, "net_moment_μB_per_formula_unit": 3.01, "formation_energy_with_spin_orbit_eV_per_atom": -0.259, "band_gap_with_spin_orbit_eV": 0.0, "states_at_fermi_level_with_spin_orbit_per_eV_per_atom": 0.05, "dimensions_of_bonding": 3, "is_polar": false, "nearest_neighbours_Å": {"Cr–Te": 2.8, "Sb–Te": 3.06, "Tl–Te": 3.34}, "neighbours": {"Tl1": "6 Te (4 at 3.34 and 2 at 3.52 Å) [TlTe₆ octahedron, angles 73 to 107°]", "Tl2": "6 Te (2 at 3.34, 2 at 3.39 and 2 at 3.47 Å) [TlTe₆ octahedron, angles 72 to 104°]", "Cr": "6 Te (4 at 2.80 and 2 at 2.82 Å) [CrTe₆ octahedron]", "Sb": "6 Te (4 at 3.06 and 2 at 3.07 Å) [SbTe₆ octahedron, angles 81 to 94°]", "Te1": "1 Cr at 2.82 Å, 2 Sb at 3.07 Å and 3 Tl (2 at 3.39 and 1 at 3.52 Å)", "Te2": "1 Cr at 2.80 Å, 2 Sb at 3.06 Å and 3 Tl (2 at 3.34 and 1 at 3.47 Å)"}, "lowest_mixture_of_other_formulas": [{"formula": "TlSbTe2", "space_group": "R-3m", "share_of_atoms": 0.667, "formation_energy_eV_per_atom": -0.243, "structure_is_from": "the Materials Project"}, {"formula": "TlCrTe2", "space_group": "P-3m1", "share_of_atoms": 0.333, "formation_energy_eV_per_atom": -0.432, "structure_is_from": "the Materials Project"}], "energy_above_that_mixture_meV_per_atom": 14}, "notes_on_the_results": {"notes": ["The states at the Fermi level are averaged over about 0.1 eV. Its bands overlap so little that this average may be what gives it most of them, so they and the Sommerfeld coefficient are only rough.", "Through its 6 Te, each Tl shares edges with 6 Tl, 2 Cr and 4 Sb, and corners with 2 Cr and 4 Sb. Through its 6 Te, Cr shares edges with 6 Tl and 6 Sb, and corners with 6 Tl. Through its 6 Te, Sb shares edges with 6 Tl, 3 Cr and 3 Sb, and corners with 6 Tl.", "The formation energy is relative to hcp Tl, antiferromagnetic bcc Cr, rhombohedral Sb and trigonal Te.", "The magnetic order is undecided, since the lowest states are too close to rank with confidence.", "The gap depends on the order: in r²SCAN+rVV10 and on the same k-points, another state, with opposed spins and no net moment, has a gap of 0.21 eV.", "It has no gap, as the valence and conduction bands overlap, by at least 0.04 eV.", "With spin–orbit coupling it has no gap, as the valence and conduction bands, of both spins together, overlap by at least 0.15 eV. Without it there is none, as they overlap by at least 0.04 eV. The two overlaps come from different k-points, so a change in them needn't all be the coupling's.", "Its bands, in r²SCAN+rVV10, touch or overlap only slightly, and that functional can close a real gap."], "on_the_method": {"known_error": "On compounds with a large volume per atom in our tests, it missed measured formation enthalpies by 0.06 eV per atom and volumes by 1.7% on average. Its competing phases and elements may have used any of our builds. Put on one zero, their energies agreed within 0.13 meV per atom in nine of ten, but about one magnetic run in fifty ended in another state."}}, "run_times": {"relaxation_and_ground_state": ["The learned potential PET-OMat, first guess at the structure, which DFT may not use (12 atoms): 11 s on 4 vCPUs (AMD EPYC).", "Our DFT code, r²SCAN+rVV10 single point (12 atoms, 3×3×3 k-mesh, spin-polarised): 31 s on 4 vCPUs (Intel Xeon).", "Our DFT code, r²SCAN+rVV10 single point, 12 runs (spin-polarised): from 8 s (12 atoms, 144 k-points, light settings) to 58 s (24 atoms, 90 k-points, light settings) on 16 vCPUs, summing to 4.9 min.", "Our DFT code, r²SCAN+rVV10 relaxation, 4 runs (spin-polarised): from 30 s (12 atoms, 48 k-points, 7 steps) to 2.1 min (24 atoms, 147 k-points, 4 steps) on 16 vCPUs (Intel Xeon), summing to 4.5 min.", "Our DFT code, r²SCAN+rVV10 single point with band energies, 4 runs (12 atoms, 294 k-points, spin-polarised): from 42 s (bands at 15 k-points) to 67 s (bands at 58 k-points) on 16 vCPUs (Intel Xeon), summing to 3.6 min.", "Our DFT code, r²SCAN+rVV10 single point with density of states (12 atoms, 63 k-points, 504-point k-mesh for the density of states, spin-polarised): 92 s on 16 vCPUs (Intel Xeon).", "Our DFT code, r²SCAN+rVV10+SOC single point with density of states (12 atoms, 63 k-points, 504-point k-mesh for the density of states): 3.0 min on 16 vCPUs (Intel Xeon).", "Our DFT code, r²SCAN+rVV10+SOC single point with band energies (12 atoms, 63 k-points, bands at 14 k-points): 66 s on 16 vCPUs (Intel Xeon).", "Together these used 5.0 vCPU-hours."]}}